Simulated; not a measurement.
{"formula": "LiZnFeF6", "space_group": "P321", "property": "effective masses", "method": {"name": "r²SCAN+U without spin–orbit coupling or phonons, as the bare bands' conductivity masses, averaged over each edge's carriers at 300 K", "program": "The DFT code and BoltzTraP2 26.3.1"}, "notes": ["A carrier's mass is the harmonic mean over directions.", "The distance to the next band is the least at one k-point, among the states within 0.1 eV of the edge.", "The moments are held in their order, which a real crystal may have lost at 300 K. Another order, even of nearly the same energy, can halve or double a heavy mass.", "Values are capped at 50 mₑ. A heavier mass is only rough, and the interpolation's noise can make it far too light.", "These masses can depend strongly on the U, and with the same U two codes differed by a quarter in one of our tests. Real carriers in such a crystal may hop as small polarons, which are left out.", "The remaining notes are on the crystal's structure and ground state.", "In our tests on five chlorides and bromides, the gap in r²SCAN with a U was up to 1.5 eV too narrow. We have tested no fluoride, whose gap may be several eV too narrow.", "r²SCAN+U can choose the wrong magnetic order, or give one to a crystal that really has none."], "caution": "Some of these results are doubtful; see the notes after them.", "structure": {"cell": {"a": 8.56, "c": 4.53}, "sites": [["Li", "1a", 0, 0, 0], ["Li", "2d", "1/3", "2/3", 0.4958], ["Zn", "3e", 0.6473, 0, 0], ["Fe", "3f", 0.3146, 0, 0.5], ["F", "6g", 0.1076, 0.5377, 0.2636], ["F", "6g", 0.1095, 0.8858, 0.2392], ["F", "6g", 0.2188, 0.7798, 0.7306]], "relaxed_in": "r²SCAN+U (U = 2.5 eV on Fe)", "starting_structure": "a guess, made by putting other elements into another crystal's structure, and relaxing or resizing it with learned potentials"}, "values": {"electron_mass_mₑ": "over 50", "electron_masses_by_direction_mₑ": {"in the ab plane": "over 50", "along c": "over 50"}, "electron_density_of_states_mass_mₑ": 34, "effective_density_of_conduction_states_at_300_K_per_cm3": 5e+21, "distance_to_the_next_conduction_band_of_its_spin_eV": 0.0, "hole_mass_mₑ": 10, "hole_masses_by_direction_mₑ": {"in the ab plane": 12, "along c": 8.7}, "hole_density_of_states_mass_mₑ": 13, "effective_density_of_valence_states_at_300_K_per_cm3": 1.1e+21, "distance_to_the_next_valence_band_of_its_spin_eV": 0.0}, "ground_state": {"method": "r²SCAN+U", "program": "dft", "energy_above_hull_meV_per_atom": 0, "magnetic_order": "antiferromagnetic"}, "notes_on_the_results": {"notes": ["Electrons: 97 mₑ in the ab plane and 7400 along c, with a harmonic mean of 140. Their density-of-states mass, with all bands and valleys, is 34.1 mₑ. Two bands of one spin meet at the edge, to within 5 meV.", "The magnetic cell is twice as large as the crystal's primitive cell. That folds the bands, so the next band can be the same one, brought from another wavevector."], "on_the_method": {"known_error": "We have no test on magnets or on bands as narrow as its electrons' and holes', whose masses depend strongly on the functional and the U, and whose real carriers often hop as small polarons."}}, "run_times": {"this_property": ["r²SCAN+U single point with band energies, 10 runs (54 atoms, 100 k-points, spin-polarised): from 81 s (bands at 2 k-points) to 6.5 min (bands at 104 k-points) on 16 vCPUs (Intel Xeon), summing to 42 min.", "BoltzTraP2, band interpolation and Boltzmann transport (54 atoms, 36 bands, 138 irreducible k-points): 7 s on 4 vCPUs (AMD EPYC).", "Together these used 11 vCPU-hours."]}}